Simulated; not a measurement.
{"formula": "CaIn5", "space_group": "Cmmm", "property": "Bader charges", "method": {"name": "r²SCAN, with Bader's analysis of the density", "program": "our DFT code", "known_error": "In our tests on over 100 crystals, our DFT code's and VASP's mean charges of an element differed by 0.01 e in the median, and by about 0.3 e at most, in perchlorates, where our DFT code's match a calculation with all the electrons."}, "notes": ["Sites are numbered by element in the order of the structure's list, and are given only where an element's atoms differ by 0.05 e or more.", "A Bader charge is not an oxidation state: in a salt it's usually smaller, and in an alloy it also counts how the atoms share the space.", "Our own script averages the atoms' charges, and gives any maximum of the density on a bond between two like atoms of a non-metal or metalloid to those atoms.", "Electrons between the atoms, as in an electride, count as an atom's unless the density has a maximum there."], "structure": {"cell": {"a": 4.78, "b": 13.731, "c": 4.766}, "sites": [["Ca", "2a", 0, 0, 0], ["In", "2c", 0.5, 0, 0.5], ["In", "4i", 0, 0.3269, 0], ["In", "4j", 0, 0.1704, 0.5]], "relaxed_in": "r²SCAN", "starting_structure": "a calculated one from the Alexandria database"}, "values": {"mean_charges_e": {"Ca": 1.32, "In": -0.26}, "charges_of_unlike_sites_e": {"In1": -0.35, "In2": -0.23, "In3": -0.26}, "mean_basin_volumes_Å3": {"Ca": 15.0, "In": 28.3}}, "ground_state": {"method": "r²SCAN", "program": "our DFT code", "energy_above_hull_meV_per_atom": 47, "magnetic_order": "none"}, "run_times": {"this_property": ["Our DFT code, r²SCAN single point with Bader charges (6 atoms, 576 k-points): 19 s on 4 vCPUs (AMD EPYC)."]}}